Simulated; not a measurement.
{"formula": "Sc5Co2Zn", "space_group": "I4/mcm", "property": "relaxed structure and formation energy", "method": {"name": "r²SCAN", "program": "dft", "known_error": "On magnetic metals in our tests, it missed measured formation enthalpies by 0.08 eV per atom and volumes by 2% on average. Its competing phases and elements may have used any of our builds. Put on one zero, their energies agreed within 0.13 meV per atom in nine of ten, but about one magnetic run in fifty ended in another state."}, "notes": ["A learned potential took the relaxation's first steps, and DFT finished it. No distortion of lower symmetry was looked for, except any that an order of spins or orbitals brings, so the crystal may be unstable against one.", "The hull is built from a list of measured and predicted phases of these elements, in the same method. Most of those were relaxed by a learned potential and then loosely by DFT, which in a few left the potential's cell as it was.", "In our tests the cohesive energies of 22 transition metals missed by 0.4 eV per atom on average, and a compound carries its elements' errors in proportion.", "The states at the Fermi level are averaged over about 0.1 eV.", "A label such as Sc1 counts that element's sites, in the structure's order.", "The formation energy is relative to hcp Sc (ferromagnetic in r²SCAN, unlike the real metal; the moments lower that metal by about 40 meV per Sc atom), ferromagnetic fcc Co (lower in r²SCAN than its usual form) and hcp Zn.", "Our list of phases has no other structure of this formula, so none was compared.", "r²SCAN puts the magnetic metals Cr, Fe and Co too low in energy beside many of their compounds, so one that has been made can seem unstable, most of all where that element is among its competing phases. In our tests, the formation energies of CoSb, Co₂P, Zr₂Co, HfCo₂, FeGe, FeSi and Cr₃Si lay about 0.1 to 0.2 eV per atom above measured ones, but those of Pt's alloys with Cr or Fe (CrPt₃, FePt, FePt₃ and Fe₃Pt) lay about as far below."], "caution": "Some of these results are doubtful; see the notes after them.", "values": {"formation_energy_eV_per_atom": -0.191, "energy_above_hull_meV_per_atom": 74, "cohesive_energy_eV_per_atom": 4.07, "band_gap_eV": 0.0, "states_at_fermi_level_per_eV_per_atom": 0.67, "unenhanced_sommerfeld_coefficient_mJ_per_K2_per_mol_of_atoms": 1.58, "density_g_per_cm3": 4.52, "volume_Å3_per_atom": 18.74, "magnetic_order": "antiferromagnetic", "kind_of_order_is_decided_in_this_method": false, "net_moment_μB_per_formula_unit": 0.0, "dimensions_of_bonding": 3, "is_polar": false, "nearest_neighbours_Å": {"Sc–Co": 2.64, "Sc–Zn": 2.98}, "neighbours": {"Sc1": "4 Co at 2.76 Å, 2 Zn at 2.98 Å and 8 Sc at 3.14 Å", "Sc2": "3 Co (1 at 2.64 and 2 at 2.67 Å), 2 Zn at 2.98 Å and 7 Sc at 3.14 to 3.49 Å", "Co": "8 Sc (2 at 2.64, 4 at 2.67 and 2 at 2.76 Å) and 1 Co at 2.71 Å", "Zn": "10 Sc at 2.98 Å"}, "lowest_mixture_of_other_formulas": [{"formula": "Sc3Co2Zn", "space_group": "P4/mmm", "share_of_atoms": 0.75, "formation_energy_eV_per_atom": -0.353, "structure_is_from": "OQMD"}, {"formula": "Sc", "share_of_atoms": 0.25}], "energy_above_that_mixture_meV_per_atom": 74}, "structure": {"cell": {"a": 7.087, "c": 11.939}, "sites": [["Sc", "4c", 0, 0, 0], ["Sc", "16l", 0.1597, 0.6597, 0.1386], ["Co", "8h", 0.3648, 0.8648, 0], ["Zn", "4a", 0, 0, 0.25]], "relaxed_in": "r²SCAN", "before_relaxation": {"source": "a calculated one from the Alexandria database", "space_group": "I4/mcm", "cell": {"a": 7.065, "c": 12.099}, "sites": [["Sc", "4c", 0, 0, 0], ["Sc", "16l", 0.1605, 0.6605, 0.1381], ["Co", "8h", 0.3642, 0.8642, 0], ["Zn", "4a", 0, 0, 0.25]]}}, "notes_on_the_results": {"notes": ["The magnetic order is undecided, since the lowest states are too close to rank with confidence. DFT often gives a metal weak moments that the real one lacks, so this one's may not be real."]}, "run_times": {"relaxation_and_ground_state": ["The learned potential PET-OMat, first guess at the structure, which DFT may not use (16 atoms): 11 s on 4 vCPUs (AMD EPYC).", "r²SCAN single point, 5 runs (16 atoms): from 17 s (144 k-points, light settings) to 53 s (144 k-points, spin-polarised, light settings) on 4 vCPUs (AMD EPYC), summing to 2.8 min.", "r²SCAN single point, 10 runs (spin-polarised): from 22 s (16 atoms, 144 k-points, light settings) to 2.3 min (16 atoms, 288 k-points) on 16 vCPUs, summing to 9.1 min.", "r²SCAN relaxation, 4 runs (16 atoms): from 15 s (147 k-points, 6 steps) to 4.7 min (288 k-points, spin-polarised, 8 steps) on 16 vCPUs (AMD EPYC), summing to 8.2 min.", "r²SCAN single point with band energies (16 atoms, 288 k-points, bands at 141 k-points, spin-polarised): 92 s on 16 vCPUs (AMD EPYC).", "Together these used 5.2 vCPU-hours."]}}